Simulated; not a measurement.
{"formula": "PbIF", "space_group": "P4/nmm", "property": "Seebeck coefficient against doping and temperature", "of": {"carriers": "electrons"}, "method": {"name": "Boltzmann equation at a constant relaxation time, on HSE06's bands with spin–orbit coupling, as our own script fitted them to its levels and r²SCAN's", "program": "The DFT code and BoltzTraP2 26.3.1", "known_error": "In our only tests with gaps over 1 eV in r²SCAN, on three oxides and TiCoSb, whose gaps reach 2.2 eV, it fell short of all 14 measured coefficients, typically by a third. Our checks add no k-points between the lines that a note describes, so a value can occasionally be off by several times what they show, above all where many bands cross near an edge, as in a supercell."}, "notes": ["Each mass is that of one parabolic band with as many electrons and the same conductivity or Seebeck coefficient.", "The values without an axis are for grains of all orientations side by side.", "While one sign of carrier conducts, the coefficient depends on how the relaxation time changes with energy, and not on its length. The second set of values has scattering in proportion to the density of states, which in doped crystals missed measurements by more, nearly always falling short, and sometimes had the wrong sign.", "Doping only moves the Fermi level in the static crystal's bands, which is crude at 10²¹ per cm³. Phonon drag and polarons are left out, and whether the crystal can be so doped or so heated isn't calculated.", "The remaining notes are on the crystal's structure and ground state.", "Without spin–orbit coupling, the gap in r²SCAN+rVV10 of a halide of Tl or Pb is typically about 10% too narrow.", "With spin–orbit coupling a gap in r²SCAN+rVV10 is usually too narrow, so it needn't be nearer the real one than the gap without."], "caution": "Some of these results are doubtful; see the notes after them.", "structure": {"origin_choice": 2, "cell": {"a": 4.21, "c": 8.906}, "sites": [["Pb", "2c", 0.25, 0.25, 0.1607], ["I", "2c", 0.25, 0.25, 0.6654], ["F", "2a", 0.75, 0.25, 0]], "relaxed_in": "r²SCAN+rVV10", "starting_structure": "a measured one from the Crystallography Open Database"}, "values": {"net_doping_per_cm3": [1e+18, 1e+19, 1e+20, 1e+21], "seebeck_coefficient_microvolt_per_K": {"300 K": [-383, -195, -60, null], "600 K": [-476, -282, -117, -75], "900 K": [-543, -348, -176, -99]}, "seebeck_coefficient_with_scattering_by_density_of_states_microvolt_per_K": {"300 K": [-337, -153, -34, null], "600 K": [-423, -230, -66, 20], "900 K": [-473, -277, -97, 16]}, "seebeck_coefficient_by_axis_microvolt_per_K": {"a": {"300 K": [-384, -196, -62, null], "600 K": [-478, -284, -120, -72], "900 K": [-546, -350, -178, -97]}, "c": {"300 K": [-381, -192, -54, null], "600 K": [-468, -273, -104, -92], "900 K": [-530, -335, -163, -106]}}, "conductivity_over_relaxation_time_1e18_per_ohm_m_s": {"300 K": [0.067, 0.67, 6.2, null], "600 K": [0.064, 0.64, 6.0, 43], "900 K": [0.06, 0.6, 5.6, 40]}, "conductivity_over_relaxation_time_by_axis_1e18_per_ohm_m_s": {"a": {"300 K": [0.08, 0.8, 7.5, null], "600 K": [0.077, 0.77, 7.3, 53], "900 K": [0.073, 0.73, 6.9, 50]}, "c": {"300 K": [0.042, 0.41, 3.6, null], "600 K": [0.038, 0.38, 3.3, 22], "900 K": [0.034, 0.34, 3.0, 20]}}, "fermi_level_above_the_conduction_band_bottom_eV": {"300 K": [-0.05, 0.02, 0.17, null], "600 K": [-0.16, -0.03, 0.16, 0.5], "900 K": [-0.29, -0.1, 0.12, 0.47]}, "conductivity_mass_in_electron_masses": {"300 K": [0.42, 0.42, 0.46, null], "600 K": [0.44, 0.44, 0.47, 0.66], "900 K": [0.47, 0.47, 0.5, 0.71]}, "seebeck_mass_in_electron_masses": {"300 K": [0.42, 0.43, 0.44, null], "600 K": [0.44, 0.44, 0.47, 1.3], "900 K": [0.49, 0.5, 0.56, 1.2]}, "highest_power_factor_over_relaxation_time_1e10_W_per_m_K2_s": {"300 K": 8.5, "600 K": 24, "900 K": 39}, "doping_at_that_power_factor_per_cm3": {"300 K": 9e+20, "600 K": 1e+21, "900 K": 1e+21}, "seebeck_coefficient_at_that_power_factor_microvolt_per_K": {"300 K": -46, "600 K": -75, "900 K": -99}, "with_a_coefficient_of_at_least_100_microvolt_per_K": {"highest_power_factor_over_relaxation_time_1e10_W_per_m_K2_s": {"300 K": 2.8, "600 K": 8.3, "900 K": 38}, "doping_at_that_power_factor_per_cm3": {"300 K": 3e+19, "600 K": 1e+20, "900 K": 9e+20}, "seebeck_coefficient_at_that_power_factor_microvolt_per_K": {"300 K": -130, "600 K": -101, "900 K": -101}}, "gap_of_these_bands_eV": 2.23}, "ground_state": {"method": "r²SCAN+rVV10", "program": "dft", "energy_above_hull_meV_per_atom": 0, "magnetic_order": "none"}, "notes_on_the_results": {"notes": ["The bands are r²SCAN's, corrected by a fit to HSE06's own levels at 49 k-points. Near the edges the fit misses a point that is left out of it by about 1 meV, on average.", "The bands have a gap of 2.23 eV, against a gap of 1.81 eV in r²SCAN with spin–orbit coupling.", "Within 0.3 eV of their bottom, the conduction bands have minima at Z (one valley). Valleys with a barrier of under 15 meV between them count as one. Where two bands cross, the interpolation can make the crossing look like a valley.", "The sums count the calculated bands' states within 1.2 eV of the band edges, with BoltzTraP2's limit on the Fermi function's argument (fd._FD_XMAX) set to 60. For the second set, our script finds the mean squared velocity at each energy in bins of 0.005 meV, on up to eight randomly shifted k-meshes.", "BoltzTraP2 interpolated the bands from 392 k-points that symmetry leaves distinct, and misses further points near the edges by about 1 meV. The crystal's lattice planes lie up to 8.9 Å apart, so each k-point near a band edge was put on a line of 12 across the zone, at right angles to those planes. As a check, the sums were repeated with lines of half as many, and with a Fourier series that is smoother from one line to the next, each time with other random shifts. That changes the given tables of Seebeck coefficients and conductivities by 1% or less, with a coefficient's size taken as at least 86 μV/K and at most 500.", "A null Seebeck coefficient at one doping is where the Fermi level would lie over 0.5 eV beyond the gap, which wasn't calculated.", "The highest power factor is sought among the dopings of 10¹⁷ to 10²¹ per cm³ that give the coefficient the carriers' own sign, and leave the Fermi level within 0.5 eV of the gap. At 300, 600 and 900 K it is still rising at one of those limits. At 300, 600 and 900 K its coefficient is under 100 μV/K in size, so the carriers' own conduction of heat would leave a poor thermoelectric."]}, "run_times": {"this_property": ["r²SCAN single point, 2 runs (6 atoms): 5 s (64 k-points) and 10 s (294 k-points) on 4 vCPUs (AMD EPYC).", "r²SCAN single point with band energies, 2 runs (6 atoms, 64 k-points): 6 s (bands at 11 k-points) and 8 s (bands at 64 k-points) on 4 vCPUs (AMD EPYC).", "r²SCAN+SOC single point with band energies, 2 runs (6 atoms, 64 k-points): 9 s (bands at 40 k-points) and 18 s (bands at 100 k-points) on 16 vCPUs (AMD EPYC).", "r²SCAN+SOC single point with band energies, 3 runs (6 atoms, 64 k-points): from 16 s (bands at 10 k-points) to 18 s (bands at 19 k-points) on 4 vCPUs (AMD EPYC), summing to 51 s.", "Gaussian-process model of a hybrid's correction to the bands, 3 runs: 1 s each on 4 vCPUs (AMD EPYC), summing to 3 s.", "HSE06+SOC single point with band energies, 2 runs (6 atoms, 36 k-points, light settings): 44 s (bands at 17 k-points) and 67 s (bands at 22 k-points) on 16 vCPUs (AMD EPYC).", "r²SCAN+SOC single point with band energies, 2 runs (6 atoms, 64 k-points): 27 s (bands at 122 k-points) and 33 s (bands at 123 k-points) on 16 vCPUs (Intel Xeon).", "BoltzTraP2, band interpolation and Boltzmann transport, 3 runs (6 atoms, 6 bands): from 13 s to 15 s (both of those: 392 irreducible k-points) on 4 vCPUs (AMD EPYC), summing to 42 s.", "BoltzTraP2, band interpolation and search for valleys (6 atoms, 6 bands, 153 irreducible k-points): 4 s on 4 vCPUs (AMD EPYC).", "Together these used 61 vCPU-minutes."]}}